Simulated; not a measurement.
{"formula": "SiS2", "space_group": "Ibam", "property": "Bader charges", "method": {"name": "r²SCAN+rVV10, with Bader's analysis of the density", "program": "our DFT code", "known_error": "In our tests on over 100 crystals, our DFT code's and VASP's mean charges of an element differed by 0.01 e in the median, and by about 0.3 e at most, in perchlorates, where our DFT code's match a calculation with all the electrons."}, "notes": ["A Bader charge is not an oxidation state: in a salt it's usually smaller, and in an alloy it also counts how the atoms share the space.", "Our own script averages the atoms' charges, and gives any maximum of the density on a bond between two like atoms of a non-metal or metalloid to those atoms.", "The remaining notes are on the crystal's structure and ground state.", "The crystal lies 7 meV per atom above another structure of this formula, one from the Materials Project in space group P2_1/c, whose strongest bonds, judged by their lengths, form layers.", "A real form can lie above another if it is made at high pressure or temperature. DFT can also misrank two forms, as r²SCAN puts rutile above anatase, and hcp Co above bcc.", "The gap in r²SCAN+rVV10 is typically 20 to 30% too narrow, by our tests."], "values": {"mean_charges_e": {"Si": 2.71, "S": -1.36}, "mean_basin_volumes_Å3": {"Si": 5.7, "S": 33.6}}, "structure": {"cell": {"a": 5.538, "b": 9.543, "c": 5.524}, "sites": [["Si", "4a", 0, 0, 0.25], ["S", "8j", 0.2109, 0.1184, 0]], "relaxed_in": "r²SCAN+rVV10", "starting_structure": "a measured one from the Crystallography Open Database"}, "ground_state": {"method": "r²SCAN+rVV10", "program": "our DFT code", "energy_above_hull_meV_per_atom": 7, "magnetic_order": "none"}, "run_times": {"this_property": ["Our DFT code, r²SCAN+rVV10 single point with Bader charges (6 atoms, 245 k-points): 18 s on 4 vCPUs (Intel Xeon)."]}}